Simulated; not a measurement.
{"formula": "ZrSiO4", "space_group": "I4_1/amd", "property": "relaxed structure and ground state", "method": {"name": "PBEsol", "program": "dft", "in_general": "The crystal is relaxed with density functional theory in a plane-wave PAW code, using PBEsol, a GGA functional, with spin. DFT starts from a learned potential's guess (PET-MAD or PET-OMat) where that lies near the starting structure, and from the starting structure too where the guess goes far. A few collinear magnetic orders are tried wherever a moment survives, and the relaxation keeps the starting symmetry unless such an order lowers it. All this is at 0 K, for perfectly ordered crystals, without zero-point energy, spin–orbit coupling, a Hubbard U or long-range dispersion forces."}, "values": {"volume_Å3_per_atom": 10.9, "density_g_per_cm3": 4.65, "formation_energy_eV_per_atom": -3.223, "band_gap_eV": 4.7, "least_direct_gap_eV": 4.95, "magnetic_order": "none"}, "structure": {"origin_choice": 2, "cell": {"a": 6.616, "c": 5.977}, "sites": [["Zr", "4a", 0, 0.75, 0.125], ["Si", "4b", 0, 0.25, 0.375], ["O", "16h", 0, 0.0656, 0.1941]], "relaxed_in": "PBEsol", "starting_structure": "a measured one from the Crystallography Open Database", "before_relaxation": {"space_group": "I4_1/amd", "origin_choice": 2, "cell": {"a": 6.614, "c": 5.985}, "sites": [["Zr", "4a", 0, 0.75, 0.125], ["Si", "4b", 0, 0.25, 0.375], ["O", "16h", 0, 0.0658, 0.1954]]}}, "measured": ["Measured at an unlisted temperature: a = 6.604 Å and c = 5.978 Å (Kolesov et al., European Journal of Mineralogy, 2001; COD 9005518). The relaxed volume is 0.3% larger. In the measured cell, the relaxed fractional coordinates put every atom within 0.01 Å of its measured place.", "The calculation began from the structure of COD 9002555 (Finch et al., American Mineralogist 86, 681, 2001)."], "notes_on_the_results": {"notes": ["Relaxed ZrSiO₄: space group I4_1/amd, 12 atoms in the primitive cell, 10.90 Å³ per atom, 4.65 g/cm³", "Neighbours: Zr has 8 O (4 at 2.13 and 4 at 2.26 Å). Si has 4 O at 1.63 Å [SiO₄ tetrahedron, angles 97 to 116°]. O has 1 Si at 1.63 Å and 2 Zr at 2.13 and 2.26 Å. The shortest Zr–Si distance is 2.99 Å, Zr–Zr 3.63 Å and Si–Si 3.63 Å.", "Formation energy: −3.223 eV per atom, from hcp Zr (space group P6_3/mmc), Si (space group Fd-3m) and O₂ molecules.", "Magnetism: no moments survive from a start with parallel spins.", "Band gap (PBEsol): 4.70 eV, indirect, from Γ to a point near k = (0.42, 0.39, 0.45). The least direct gap is 4.95 eV, at Γ. Here k is in the reciprocal axes of the conventional cell."]}, "run_times": {"this_calculation": ["PBEsol single point, 2 runs (12 atoms): 3 s (4×4×4 k-mesh, spin-polarised) and 3 s (7×7×7 k-mesh) on 4 vCPUs (Intel Xeon).", "PBEsol relaxation (12 atoms, 4×4×4 k-mesh, 6 steps): 7 s on 4 vCPUs (Intel Xeon).", "PBEsol single point with band energies, 3 runs (12 atoms, 4×4×4 k-mesh): from 3 s (bands at 31 k-points) to 4 s (bands at 60 k-points) on 4 vCPUs (Intel Xeon), summing to 10 s.", "Together these used 92 vCPU-seconds."]}}